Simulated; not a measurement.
{"formula": "C7H4N2O2Se", "space_group": "P2_1", "property": "band gap", "method": {"name": "HSE06, without phonons or spin–orbit coupling, but for the values that name the coupling", "program": "dft", "known_error": ""}, "values": {"band_gap_eV": 2.96, "gap_type": "direct", "valence_top_at": "Γ", "conduction_bottom_at": "Γ", "least_direct_gap_eV": 2.96, "band_gap_with_spin_orbit_eV": 2.96}, "structure": {"cell": {"a": 3.864, "b": 6.894, "c": 13.885, "beta": 88.3}, "sites": [["C", "2a", 0.0633, 0, 0.1723], ["C", "2a", 0.1218, 0.8311, 0.4553], ["C", "2a", 0.1413, 0.9883, 0.2697], ["C", "2a", 0.1588, 0.1644, 0.1209], ["C", "2a", 0.3171, 0.1364, 0.3157], ["C", "2a", 0.3345, 0.3113, 0.1675], ["C", "2a", 0.4169, 0.2992, 0.2639], ["H", "2a", 0.0751, 0.3851, 0.8633], ["H", "2a", 0.1006, 0.1781, 0.0456], ["H", "2a", 0.3785, 0.1279, 0.3911], ["H", "2a", 0.4437, 0.914, 0.7013], ["O", "2a", 0.3305, 0.5022, 0.0315], ["O", "2a", 0.3719, 0.1013, 0.8483], ["N", "2a", 0.2059, 0.8813, 0.5308], ["N", "2a", 0.4372, 0.4825, 0.1132], ["Se", "2a", 0.0131, 0.2572, 0.6643]], "relaxed_in": "r²SCAN+rVV10", "starting_structure": "a measured one from the Crystallography Open Database"}, "ground_state": {"method": "r²SCAN+rVV10", "program": "dft", "energy_above_hull_meV_per_atom": 513, "band_gap_eV": 2.24, "magnetic_order": "none"}, "notes_on_the_results": {"notes": ["Spin–orbit coupling doesn't change the gap in r²SCAN on this structure, and so is taken not to change HSE06's.", "The remaining notes are on the crystal's structure and ground state.", "Its volume ends 8% smaller than in the measured structure from which it began. The calculation leaves out thermal and zero-point expansion."]}, "run_times": {"this_property": ["HSE06 single point with band energies (32 atoms, 24 k-points, bands at 4 k-points): 32 s on 16 vCPUs (AMD EPYC).", "r²SCAN single point (32 atoms, 24 k-points): 16 s on 4 vCPUs (AMD EPYC).", "r²SCAN single point (32 atoms, 112 k-points): 14 s on 16 vCPUs (AMD EPYC).", "r²SCAN single point with band energies, 2 runs (32 atoms, 24 k-points): 9 s (bands at 13 k-points) and 20 s (bands at 84 k-points) on 16 vCPUs (AMD EPYC).", "r²SCAN+SOC single point with band energies (32 atoms, 24 k-points, with a search for the band edges over many further k-points): 89 s on 16 vCPUs (AMD EPYC).", "Together these used 45 vCPU-minutes.", "Of these, the runs added for a study of the band edges with spin–orbit coupling (methods run: r²SCAN, r²SCAN+SOC) used 36 vCPU-minutes.", "A calculation may also rest on runs that weren't added for it."]}}